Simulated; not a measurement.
{"material": "amorphous Zr₉₀Al₁₀ oxide", "family": "amorphous high-κ oxides", "design": {"base": "Zr", "second": "Al", "second_percent": 10, "third": null, "third_percent": 0, "fourth": null, "fourth_percent": 0, "nitrogen": 0}, "nominal_atomic_percent": {"Al": 3.39, "O": 66.1, "Zr": 30.51}, "method": "One cell of this glass, which learned potentials quenched from the melt and DFT then relaxed. One cell's values scatter about the glass's. Springs kept the hot anions from pairing. So fast a quench leaves more disorder than a real glass has, and the composition may really crystallise or unmix. VASP then calculated the cells in r²SCAN+rVV10 at one k-point, without spin. A cell counts as relaxed if no force is over 0.15 eV/Å. A learned potential proposes how the ions follow a strain or a field, and directions in which it slides are pinned. That can leave one cell's modulus a fifth too high. The moduli are Voigt's averages, an upper bound. Neighbours are counted within 1.32 times the cation's usual distance to its three nearest anions, and their means are over the cations. The mean bond length averages each kind of bond's median. The formation energy is from the elements' crystals and molecules, whose runs had their own cutoff and k-meshes, with no correction. The electrons' responses are plain r²SCAN's. The spectrum is of independent electrons on a finer mesh, with the empty bands raised by HSE06's shift. Tauc's line is fitted where α is 30,000 to 200,000 per cm, and no gap is given where it ends well below the cells' lowest transitions. The index is at 633 nm, from ε∞ in a finite field, with that spectrum's dispersion.", "check_against_measurements": {"summary": "Against measurements on dense films and bulk glasses of oxides and oxynitrides, this method's mean error, and its root-mean-square error in a change, were: density 1% low and 5% (45 cases); Young's modulus 18% low and 21% (29 cases); index 1% high and 3% (34 cases); dielectric constant κ 3% low and 37% (76 cases); Tauc gap 13% low and 23% (31 cases, and 1 with no value). Over amorphous materials of all sorts, they were 1% high and 2% for 50 bond lengths, and 1% high and 13% for 53 coordination numbers. No formation energy or thermal conductivity was compared.", "properties": {"density": {"bar": "met", "least_change_taken_as_resolved": "12%"}, "Young's modulus": {"bar": "missed, with an error in a change of 21% (23% among films), against a bar of 11% and 64% for predicting no change", "least_change_taken_as_resolved": "26%"}, "refractive index": {"bar": "missed, with an error in a change of 4.1% among films, against a bar of 3.5% and 19% for predicting no change", "least_change_taken_as_resolved": "7%"}, "dielectric constant κ": {"bar": "missed, with an error in a change of 37% (45% among films), against a bar of 15% and 90% for predicting no change", "least_change_taken_as_resolved": "57%"}, "Tauc gap": {"bar": "missed, with an error in a change of 23%, against a bar of 9% and 39% for predicting no change", "least_change_taken_as_resolved": "26%"}, "mean bond length": {"bar": "missed, with an error in a change of 2.7% among films, against a bar of 2% and 22% for predicting no change", "least_change_taken_as_resolved": "4%"}, "mean coordination number": {"bar": "missed, with an error in a change of 13% (15% among films), against a bar of 10% and 69% for predicting no change", "least_change_taken_as_resolved": "17%"}}}, "known_limit": "In the comparison with measurements, five of nine films with much La or Zr had a calculated κ of 1.6 to 1.8 times the measured one, though two of LaLuO₃ had a third too little. So a rise in κ that comes from adding either may not be real.", "atoms_in_the_cell": {"Al": 2, "O": 65, "Zr": 31}, "density_g_per_cm3": 5.642, "youngs_modulus_gpa": 143.355, "mean_coordination": 6.727, "mean_bond_length_angstrom": 2.145, "formation_energy_ev_per_atom": -3.66, "static_dielectric_constant": 25.736, "refractive_index": 2.216, "tauc_gap_ev": 5.05, "bulk_modulus_gpa": 152.375, "shear_modulus_gpa": 53.363, "electronic_dielectric_constant": 4.743, "hse06_gap_between_levels_at_gamma_ev": 4.874, "failures": [], "structure_from_the_learned_potential": {"cubic_cell_side_angstrom": 10.489, "positions_angstrom": {"Al": [[6.968, 9.112, 4.182], [0.326, 9.244, 1.145]], "O": [[1.275, 10.36, 9.265], [3.63, 10.363, 10.406], [2.24, 2.214, 4.653], [4.005, 4.844, 9.458], [5.089, 4.57, 4.279], [9.21, 5.884, 8.126], [3.483, 7.897, 5.545], [10.095, 5.638, 2.999], [10.04, 4.634, 9.966], [10.026, 1.892, 8.66], [8.477, 8.285, 3.937], [3.764, 7.443, 8.04], [6.302, 4.815, 8.489], [9.302, 8.392, 8.799], [1.189, 4.8, 6.263], [0.109, 8.22, 2.582], [6.574, 9.616, 5.843], [2.386, 2.517, 1.771], [1.562, 5.653, 8.529], [6.811, 6.103, 3.154], [9.584, 3.458, 6.609], [7.214, 7.063, 9.11], [4.079, 2.218, 9.478], [4.241, 2.413, 6.175], [4.136, 0.277, 2.646], [1.258, 8.076, 0.141], [5.925, 9.076, 8.651], [1.71, 3.317, 9.997], [3.642, 10.114, 7.789], [5.176, 2.938, 1.337], [6.084, 2.307, 3.759], [3.171, 7.736, 2.531], [6.046, 1.553, 7.718], [0.944, 7.336, 4.98], [9.141, 6.982, 0.413], [6.273, 6.948, 6.516], [9.892, 0.422, 3.602], [2.008, 5.036, 3.967], [0.624, 0.144, 6.327], [6.613, 3.504, 6.43], [4.313, 7.639, 0.093], [8.65, 5.997, 5.587], [4.281, 10.449, 5.405], [10.32, 3.02, 3.474], [7.796, 3.015, 9.49], [1.236, 8.09, 7.908], [5.478, 8.373, 3.6], [1.791, 10.12, 4.227], [8.263, 0.295, 8.643], [9.293, 9.932, 0.521], [7.085, 0.152, 3.374], [10.367, 2.057, 0.976], [1.437, 0.055, 1.499], [7.011, 8.165, 1.373], [7.997, 3.951, 4.113], [3.817, 4.992, 6.73], [8.381, 4.653, 1.425], [9.306, 8.894, 6.382], [6.268, 5.658, 0.547], [4.32, 5.297, 2.022], [8.003, 1.369, 5.686], [1.633, 5.327, 1.26], [2.049, 2.381, 7.528], [7.743, 2.184, 1.79], [6.619, 0.318, 0.22]], "Zr": [[0.01, 4.076, 1.375], [7.946, 5.133, 9.859], [6.467, 4.174, 2.36], [10.169, 10.118, 8.015], [5.195, 7.112, 1.904], [5.918, 1.313, 5.545], [5.215, 6.471, 9.144], [6.698, 5.168, 5.341], [8.436, 1.884, 3.726], [2.168, 6.666, 6.71], [2.067, 1.364, 10.419], [0.15, 6.778, 9.396], [8.695, 1.448, 0.011], [3.413, 4.061, 0.726], [7.683, 8.864, 10.086], [8.184, 2.291, 7.538], [3.574, 9.256, 3.786], [4.926, 8.75, 6.686], [0.714, 3.739, 8.132], [10.37, 9.124, 4.675], [2.788, 8.773, 9.397], [3.332, 3.989, 5.045], [5.191, 0.441, 9.188], [1.534, 6.613, 2.882], [8.553, 6.921, 2.354], [10.107, 4.655, 4.933], [1.206, 1.379, 3.078], [8.239, 7.341, 7.152], [5.79, 1.077, 2.032], [2.509, 0.928, 6.254], [4.805, 3.514, 7.958]]}}, "structure_relaxed_by_dft": {"cubic_cell_side_angstrom": 10.49, "positions_angstrom": {"Al": [[6.955, 9.073, 4.156], [0.351, 9.197, 1.128]], "O": [[1.268, 10.338, 9.267], [3.624, 10.287, 10.382], [2.253, 2.239, 4.596], [4.004, 4.819, 9.453], [5.116, 4.481, 4.271], [9.096, 5.947, 8.125], [3.401, 8.051, 5.508], [10.167, 5.63, 3.113], [10.083, 4.692, 9.976], [10.054, 1.855, 8.653], [8.479, 8.279, 3.917], [3.71, 7.43, 7.96], [6.313, 4.765, 8.479], [9.254, 8.413, 8.789], [1.207, 4.645, 6.03], [0.142, 8.218, 2.588], [6.613, 9.497, 5.847], [2.445, 2.452, 1.739], [1.49, 5.632, 8.328], [6.794, 6.123, 3.192], [9.511, 3.54, 6.751], [7.162, 7.067, 9.155], [4.088, 2.175, 9.504], [4.261, 2.391, 6.149], [4.138, 0.344, 2.615], [1.241, 8.016, 0.1], [5.946, 9.082, 8.598], [1.742, 3.308, 9.966], [3.628, 10.134, 7.757], [5.193, 2.925, 1.342], [6.148, 2.325, 3.745], [3.15, 7.807, 2.411], [6.044, 1.506, 7.724], [0.818, 7.368, 5.02], [9.145, 6.992, 0.407], [6.123, 6.912, 6.636], [9.886, 0.425, 3.57], [2.654, 5.738, 4.343], [0.638, 0.163, 6.311], [6.587, 3.443, 6.437], [4.328, 7.601, 0.007], [8.493, 6.061, 5.636], [4.339, 10.472, 5.34], [10.316, 3.033, 3.5], [7.84, 3.006, 9.546], [1.199, 8.097, 7.865], [5.452, 8.373, 3.563], [1.801, 10.155, 4.215], [8.261, 0.303, 8.679], [9.311, 9.905, 0.537], [7.056, 0.162, 3.449], [10.407, 2.075, 0.994], [1.441, 0.026, 1.484], [7.015, 8.142, 1.398], [7.993, 3.962, 4.195], [3.883, 4.945, 6.747], [8.413, 4.705, 1.498], [9.274, 8.934, 6.383], [6.288, 5.63, 0.557], [4.368, 5.264, 2.036], [8.044, 1.373, 5.711], [1.702, 5.188, 1.506], [2.102, 2.368, 7.484], [7.79, 2.158, 1.793], [6.617, 0.283, 0.239]], "Zr": [[10.459, 4.099, 1.415], [7.933, 5.139, 9.872], [6.419, 4.201, 2.422], [10.187, 10.109, 7.992], [5.179, 7.1, 1.852], [5.958, 1.318, 5.527], [5.185, 6.439, 9.028], [6.566, 5.167, 5.436], [8.452, 1.88, 3.733], [2.172, 6.629, 6.512], [2.1, 1.333, 10.403], [0.108, 6.783, 9.288], [8.741, 1.418, 0.045], [3.436, 4.018, 0.725], [7.672, 8.854, 10.114], [8.158, 2.258, 7.603], [3.576, 9.289, 3.703], [4.887, 8.777, 6.662], [0.752, 3.687, 8.104], [10.341, 9.161, 4.678], [2.748, 8.723, 9.341], [3.288, 3.984, 5.059], [5.183, 0.396, 9.202], [1.575, 6.646, 2.977], [8.566, 6.888, 2.354], [9.863, 4.647, 5.02], [1.204, 1.381, 3.036], [8.116, 7.44, 7.166], [5.822, 1.09, 2.031], [2.549, 0.9, 6.191], [4.796, 3.452, 7.963]]}}, "run_times": ["melt and quench on the learned potential PET-MAD-S 1.6 (with VASP's single points, to correct its pressure), 6 runs (98 to 103 atoms): 6,072 to 8,430 s each on 4 vCPUs (AMD EPYC).", "r²SCAN+rVV10 relaxation in VASP, 6 runs (98 to 103 atoms): 296 to 1,331 s each on 16 vCPUs (AMD EPYC).", "r²SCAN response to a field in VASP, 4 runs (98 to 100 atoms): 1,031 to 3,110 s each on 16 vCPUs (AMD EPYC, Intel Xeon).", "r²SCAN+rVV10 force constants in VASP, 4 runs (98 to 100 atoms): 543 to 706 s each on 16 vCPUs (AMD EPYC).", "r²SCAN+rVV10 elastic constants in VASP, 6 runs (98 to 103 atoms): 612 to 1,087 s each on 16 vCPUs (AMD EPYC, Intel Xeon).", "HSE06 levels in VASP, 4 runs (98 to 100 atoms): 206 to 445 s each on 16 vCPUs (AMD EPYC).", "r²SCAN optical spectrum in VASP, 4 runs (98 to 100 atoms): 657 to 885 s each on 16 vCPUs (AMD EPYC, Intel Xeon)."]}